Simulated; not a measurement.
{"formula": "CaHfO3", "space_group": "R-3", "property": "lattice thermal conductivity", "of": {"temperature_K": 300}, "method": {"name": "the phonons' Boltzmann equation with three-phonon, four-phonon and isotope scattering, and wave-like tunnelling between branches, on forces from r²SCAN", "program": "The DFT code, phono3py 4.13 and FourPhonon 1.3, with our own scripts for the force constants", "known_error": "In our test of r²SCAN near 300 K on 44 crystals that are bonded in three dimensions, it lay typically 13% above single crystals' measured values and 50% above polycrystals', and one in ten was off by a factor of 2."}, "notes": ["The crystal is taken as perfectly ordered, and any mixing of its elements on one kind of site, as in a solid solution, would usually lower the conductivity, and greatly if their masses differ widely.", "The conductivity is a mean over directions, for the perfect lattice as it is at 0 K, whether or not that survives to this temperature.", "The force constants were fitted to the forces in 142 randomly displaced supercells, with Born charges found by perturbation theory with r²SCAN.", "The strongest bonds set the cubic forces' share, which says little of a loosely held atom.", "The carriers' medians are weighted by the heat that each mode carries, and that of the free path needn't be the product of the other two. These medians follow whichever modes still carry the heat, so more scattering can raise them.", "Branches are counted from the lowest at each wavevector.", "The phonons' mesh has 1,089 wavevectors, and a listed mode's share of the heat is that of all its equivalent wavevectors together. The modes nearest Γ also stand for the longer waves that the mesh misses, so their shares, and those of the lowest frequencies, depend on the mesh.", "Tunnelling between branches is in the conductivity, and is left out of the shares of the heat and of the medians.", "The grains' walls are taken to scatter every phonon. The values by axis within one grain have the bulk crystal's tunnelling.", "Wavevectors q are in the reciprocal axes of the conventional cell.", "The values leave out spin–orbit coupling.", "The remaining notes are on the crystal's structure and ground state.", "The gap in r²SCAN is typically 20 to 30% too narrow, by our tests."], "caution": "The crystal's structure or ground state is in some doubt; see the notes after the results.", "structure": {"cell": {"a": 5.541, "c": 15.222}, "sites": [["Ca", "6c", 0, 0, 0.1382], ["Hf", "6c", 0, 0, 0.3495], ["O", "18f", 0.0204, 0.3912, 0.9235]], "relaxed_in": "r²SCAN", "starting_structure": "a calculated one from the Open Quantum Materials Database"}, "values": {"conductivity_W_per_m_K": 10, "conductivity_by_axis_W_per_m_K": {"a": 11, "b": 11, "c": 7.9}, "isotopically_pure_conductivity_W_per_m_K": 10, "conductivity_in_100_nm_grains_W_per_m_K": 5.4, "conductivity_by_axis_within_one_100_nm_grain_W_per_m_K": {"a": 6.1, "b": 6.1, "c": 4.2}, "frequency_below_which_heat_is_carried_in_100_nm_grains_cm-1": {"50%": 78, "90%": 225}, "percent_of_heat_by_the_lowest_three_branches_in_100_nm_grains": 67, "lattice_thermal_diffusivity_mm2_per_s": 4.1, "isochoric_heat_capacity_MJ_per_m3_K": 2.42, "heat_carriers": {"median_free_path_nm": 80, "median_speed_km_per_s": 2.9, "median_lifetime_ps": 22, "percent_of_heat_capacity_that_carries_half_the_heat": 0.63}, "frequency_below_which_heat_is_carried_cm-1": {"50%": 56, "90%": 185}, "percent_of_heat_by_frequency_cm-1": {"0 to 25": 8, "25 to 50": 35, "50 to 75": 23, "75 to 100": 14, "100 to 125": 3, "125 to 150": 2, "150 to 175": 3, "175 to 200": 5, "200 to 225": 2, "225 to 250": 1, "over 250": 4}, "percent_of_heat_by_branch": {"1": 22, "2": 32, "3": 28, "4": 1, "5": 2, "6": 3, "7 to 30": 12}, "modes_that_carry_the_most_heat": [{"branch": 3, "at": "q = (1/11, 0, 0)", "equivalent_wavevectors": 6, "frequency_cm-1": 40, "speed_km_per_s": 6.3, "lifetime_ps": 84, "percent_of_heat": 9.4}, {"branch": 2, "at": "q = (1/11, 0, 0)", "equivalent_wavevectors": 6, "frequency_cm-1": 22, "speed_km_per_s": 3.5, "lifetime_ps": 120, "percent_of_heat": 4.0}, {"branch": 2, "at": "q = (1/11, 0, 1/3)", "equivalent_wavevectors": 6, "frequency_cm-1": 31, "speed_km_per_s": 3.1, "lifetime_ps": 150, "percent_of_heat": 4.0}, {"branch": 1, "at": "q = (0, 1/11, 1/3)", "equivalent_wavevectors": 6, "frequency_cm-1": 29, "speed_km_per_s": 3.3, "lifetime_ps": 110, "percent_of_heat": 3.3}, {"branch": 1, "at": "q = (1/11, 0, 0)", "equivalent_wavevectors": 6, "frequency_cm-1": 18, "speed_km_per_s": 2.8, "lifetime_ps": 120, "percent_of_heat": 2.8}, {"branch": 3, "at": "q = (0, 0, 1/3)", "equivalent_wavevectors": 2, "frequency_cm-1": 38, "speed_km_per_s": 5.0, "lifetime_ps": 84, "percent_of_heat": 2.7}, {"branch": 2, "at": "q = (0, 1/11, 1/3)", "equivalent_wavevectors": 6, "frequency_cm-1": 32, "speed_km_per_s": 3.2, "lifetime_ps": 81, "percent_of_heat": 2.4}, {"branch": 3, "at": "q = (1/11, 0, 1/3)", "equivalent_wavevectors": 6, "frequency_cm-1": 54, "speed_km_per_s": 5.5, "lifetime_ps": 25, "percent_of_heat": 2.1}], "heat_capacity_weighted_anharmonic_linewidth_percent_of_frequency": 1.7, "cubic_forces_at_classical_thermal_displacements_percent_of_harmonic": 14, "four_phonon_percent_of_heat_carrying_phonons_scattering": 3, "tunnelling_percent_of_conductivity": 3}, "ground_state": {"method": "r²SCAN", "program": "dft", "energy_above_hull_meV_per_atom": 31, "magnetic_order": "none"}, "notes_on_the_results": {"notes": ["The conductivity would be 3% higher without four-phonon scattering, and unchanged in the relaxation-time approximation.", "Our own correction for the longest sound waves, which phono3py's mesh samples poorly, gives 14% of the conductivity.", "Tunnelling isn't calculated again for the mean values without four-phonon scattering, with one isotope of each element and in grains, but is held at 0.29 W/(m K).", "By the fitted force constants, the lowest optical mode at Γ is 125 cm⁻¹, moving the atoms mostly along c, with 95% of its kinetic energy on Hf; and the lowest mode of the waves that double the cell, at q = (1/2, 0, 1/2), is 69 cm⁻¹, moving the atoms mostly perpendicular to c, with 71% of its kinetic energy on Hf and 19% on O.", "A separate calculation of its harmonic spectrum, by frozen waves, found no imaginary mode at its own wavevectors.", "The remaining notes are on the crystal's structure and ground state.", "The crystal lies 31 meV per atom above another structure of this formula, one from the Materials Project in space group Pnma."]}, "run_times": {"this_property": ["Drawing of randomly displaced supercells: 1 s on 4 vCPUs (AMD EPYC).", "r²SCAN single point, 144 runs: from 11 s (30 atoms, 6 k-points) to 41 s (40 atoms, 12 k-points) on 4 vCPUs (AMD EPYC), summing to 58 min.", "r²SCAN single point, 2 runs (50 atoms, 12 k-points): 12 to 19 s each on 16 vCPUs (AMD EPYC).", "r²SCAN DFPT permittivity and Born charges with their ground state (10 atoms, 4×4×4 k-mesh, further k-points of its own for the field's response): 6 s on 16 vCPUs (AMD EPYC).", "phono3py and FourPhonon, phonon Boltzmann transport with three-phonon scattering and randomly sampled four-phonon processes, after a fit of force constants to given forces (10 atoms, 1,089 three-phonon q-points): 4.3 min on 16 vCPUs (AMD EPYC).", "Together these used 5.2 vCPU-hours."]}}